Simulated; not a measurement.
{"formula": "BaCaVO(PO4)2", "space_group": "P2_1/c", "property": "a calculation that gave no result", "of": {"calculation": "magnetocrystalline anisotropy", "settings": {"functional": "r2SCAN", "self-consistent": false}}, "method": {"name": "magnetocrystalline anisotropy, for the crystal as relaxed in r²SCAN+U (U = 1 eV on V)", "program": "dft"}, "notes": ["The remaining notes are on the crystal's structure and ground state.", "r²SCAN+U can choose the wrong magnetic order, or give one to a crystal that really has none.", "A U can give moments to a compound with one d electron that really has none, as it does the metal SrVO₃, and VO₂, whose ions really pair."], "caution": "The crystal's structure or ground state is in some doubt; see the notes after the results.", "structure": {"cell": {"a": 7.307, "b": 7.053, "c": 14.474, "beta": 101.62}, "sites": [["Ba", "4e", 0.1211, 0.2347, 0.0718], ["Ca", "4e", 0.3114, 0.0193, 0.8395], ["V", "4e", 0.3456, 0.5155, 0.8323], ["P", "4e", 0.038, 0.7235, 0.1994], ["P", "4e", 0.3779, 0.7241, 0.9989], ["O", "4e", 0.0033, 0.6179, 0.6268], ["O", "4e", 0.1359, 0.5482, 0.1744], ["O", "4e", 0.1522, 0.7141, 0.7979], ["O", "4e", 0.1615, 0.1793, 0.2806], ["O", "4e", 0.2387, 0.5599, 0.9753], ["O", "4e", 0.2837, 0.5827, 0.4956], ["O", "4e", 0.4536, 0.5301, 0.7457], ["O", "4e", 0.4785, 0.201, 0.4076], ["O", "4e", 0.4868, 0.7208, 0.915]], "relaxed_in": "r²SCAN+U (U = 1 eV on V)", "starting_structure": "a measured one from the Crystallography Open Database"}, "ground_state": {"method": "r²SCAN+U", "program": "dft", "energy_above_hull_meV_per_atom": 0, "magnetic_order": "ferromagnetic", "kind_of_order_is_decided_in_this_method": false}, "notes_on_the_results": {"notes": ["The anisotropy is not settled, since second variation couldn't be solved, and self-consistent runs alone aren't made for an order of so low a symmetry. The finest k-mesh has 18 points, with a smearing of 0.05 eV.", "The remaining notes are on the crystal's structure and ground state.", "The magnetic order is undecided, since the lowest states are too close to rank with confidence."]}, "run_times": {"this_calculation": ["r²SCAN single point with force-theorem magnetic anisotropy, stopped by an error (56 atoms, 18 k-points, spin-polarised): 2.5 min on 16 vCPUs (AMD EPYC).", "r²SCAN single point (56 atoms, 18 k-points, spin-polarised): 60 s on 16 vCPUs (Intel Xeon).", "pymatgen, Ewald sums of magnetic dipoles: 1 s on 4 vCPUs (AMD EPYC).", "Together these used 57 vCPU-minutes."]}}